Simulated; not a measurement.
{"formula": "BaNi2Ir", "space_group": "R-3m", "property": "magnetocrystalline anisotropy and orbital moments", "method": {"name": "r²SCAN with spin–orbit coupling, in the projected form, by second variation, summed by tetrahedra", "program": "dft", "known_error": "On 20 ferromagnetic metals in our tests, given their measured structures and orders, it had the measured easy direction for 16 and the anisotropy constant within a factor of two for 10, but another order can reverse its sign. r²SCAN has no unique form for spins that can tilt. On 60 random magnets with small cells, in the DFT code but with smearing, older PAW data and coarser k-meshes, the spin–orbit part in its multicollinear form, which we trust less, differed from the projected form's by a median of 21%, and had the other sign for 6. In the projected form, second variation came within 10% of self-consistent runs for 56 of the 58 of those that had both."}, "notes": ["These values belong to the calculated collinear order, which may well not be the real one, and another order would have others.", "With so heavy an element, second variation can be a third off a self-consistent result.", "The anisotropy is for 0 K, and includes the dipolar energy. We haven't tested the orbital moments against measurements.", "The remaining notes are on the crystal's structure and ground state.", "The magnetic orders were compared without spin–orbit coupling, which is strong on Ir, and can change which is lowest."], "caution": "The crystal's structure or ground state is in some doubt; see the notes after the results.", "structure": {"cell": {"a": 4.202, "c": 16.267}, "sites": [["Ba", "3a", 0, 0, 0], ["Ni", "6c", 0, 0, 0.1803], ["Ir", "3b", 0, 0, 0.5]], "relaxed_in": "r²SCAN", "starting_structure": "a calculated one from the Alexandria database"}, "values": {"anisotropy_constant_MJ_per_m3": -2.47, "anisotropy_energy_meV_per_magnetic_atom": -0.43, "easy_plane_at_right_angles_to": "c", "direction_is_clear_of_the_k_point_error": true, "spin_magnetisation_T": 0.11, "orbital_moments_μB": {"spins along c": {"Ni": 0.011, "Ir": 0.035}, "spins along a": {"Ni": 0.014, "Ir": 0.165}}}, "ground_state": {"method": "r²SCAN", "program": "dft", "energy_above_hull_meV_per_atom": 26, "magnetic_order": "ferromagnetic", "kind_of_order_is_decided_in_this_method": false}, "notes_on_the_results": {"notes": ["Spin–orbit coupling is added to the collinear state by second variation. In r²SCAN the spin moments within atomic spheres are Ni 0.30, Ir 0.30 μB. The magnetic atoms are taken to be those of Ni and Ir.", "The spins lie in the plane at right angles to c. Along c they cost 0.43 meV per magnetic atom more, so K = −2.47 MJ/m³, to within about 0.20 from the k-points and how they are summed.", "In meV per magnetic atom, the energy along a less that along c is made of −0.46 from spin–orbit coupling in second variation with smearing, +0.03 from removing the smearing and +0.00 from the dipolar fields between the atoms (without a sample's shape). Half the change in each element's spin–orbit energy is Ba +0.00, Ni −0.39, Ir +0.11. That splits what two elements cause together equally between them, and would add up to the first part if second order were exact. Here the shares add up to −0.28, which is far from it, so they are at best a rough guide to which element causes the anisotropy.", "Orbital moments are means over a site's atoms, projected on orthogonalised (Löwdin) atomic orbitals, in second variation, and positive where parallel to the atom's spin.", "The anisotropy field 2|K|/M would be 56.1 T, but no field, magnetic hardness or energy product is given as a value where μ₀M is under 0.2 T.", "The dipolar part is summed over the spin density of the run without spin–orbit coupling. It leaves out each atom's field on itself, taking an atom to be all the points that lie nearest to it.", "In its projected form, r²SCAN sees the spin density only along the direction that is being tested, so a tilt of the spins away from that direction has no exchange field.", "The finest k-mesh has 13,500 points. The directions' energies are summed on it by tetrahedra, which have no smearing but converge more slowly with the k-mesh. The density, the spin and orbital moments and the elements' shares have a Gaussian smearing of 0.1 eV. The PAW data and the cutoff, of 627 eV, are the defaults of the DFT code.", "The remaining notes are on the crystal's structure and ground state.", "The magnetic order is undecided, since the lowest states are too close to rank with confidence. DFT often gives a metal weak moments that the real one lacks, so this one's may not be real."]}, "run_times": {"this_property": ["r²SCAN single point (4 atoms, 500 k-points, spin-polarised): 9 s on 4 vCPUs (Intel Xeon).", "NumPy and SciPy, dipolar sum over the spin density: 1 s on 4 vCPUs (Intel Xeon).", "r²SCAN single point with force-theorem magnetic anisotropy, continued from the converged state, 2 runs (4 atoms, 500 k-points, spin-polarised): 64 s (4,000-point k-mesh for the non-self-consistent bands) and 2.1 min (13,500-point k-mesh for the non-self-consistent bands) on 4 vCPUs (Intel Xeon).", "Together these used 13 vCPU-minutes."]}}